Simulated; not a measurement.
{"formula": "HgSn4Br8", "space_group": "C2/m", "property": "electric field gradients and quadrupole couplings", "method": {"name": "r²SCAN+rVV10", "program": "dft", "known_error": "These runs use's own PAW data, which differ from the ground state's."}, "notes": ["The gradients are for atoms at rest. Vzz is the tensor's principal value of largest size. A coupling is the size of eQVzz/h, for the isotope's tabulated quadrupole moment Q (Stone, IAEA, INDC(NDS)-0833, 2021). A site's number counts its element's sites in the structure's order.", "Spin–orbit coupling is left out, which can move the gradients at and beside Hg and Sn. In our tests it moved some heavy elements' by next to nothing, and Bi's in Bi₂Se₃ by over half.", "We haven't compared a gradient at Hg with measurement, so the known error doesn't cover it.", "The remaining notes are on the crystal's structure and ground state.", "The gap of a halide in r²SCAN+rVV10 is typically 25 to 35% too narrow, by our tests."], "caution": "The crystal's structure or ground state is in some doubt; see the notes after the results.", "values": {"sites": {"Hg": {"Vzz_1e21_V_per_m2": -3.12, "asymmetry": 0.71, "Vzz_axis": "at 27° to its shortest bond (to Br)", "isotope": "201Hg", "quadrupole_coupling_size_MHz": 29.2, "highest_NQR_line_MHz": 15.8}, "Sn1": {"Vzz_1e21_V_per_m2": -8.75, "asymmetry": 0.77}, "Sn2": {"Vzz_1e21_V_per_m2": -8.56, "asymmetry": 0.33}, "Br1": {"Vzz_1e21_V_per_m2": -23.3, "asymmetry": 0.15, "isotope": "79Br", "quadrupole_coupling_size_MHz": 174, "highest_NQR_line_MHz": 87.3}, "Br2": {"Vzz_1e21_V_per_m2": 15.7, "asymmetry": 0.26, "isotope": "79Br", "quadrupole_coupling_size_MHz": 117, "highest_NQR_line_MHz": 59.1}, "Br3": {"Vzz_1e21_V_per_m2": 16.4, "asymmetry": 0.2, "isotope": "79Br", "quadrupole_coupling_size_MHz": 122, "highest_NQR_line_MHz": 61.6}, "Br4": {"Vzz_1e21_V_per_m2": -22.5, "asymmetry": 0.45, "isotope": "79Br", "quadrupole_coupling_size_MHz": 168, "highest_NQR_line_MHz": 86.7}}}, "structure": {"cell": {"a": 19.804, "b": 4.254, "c": 12.074, "beta": 118.66}, "sites": [["Hg", "2a", 0, 0, 0], ["Sn", "4i", 0.1331, 0, 0.3857], ["Sn", "4i", 0.3146, 0, 0.1858], ["Br", "4i", 0.0768, 0, 0.7505], ["Br", "4i", 0.3163, 0, 0.9604], ["Br", "4i", 0.2541, 0, 0.6295], ["Br", "4i", 0.4172, 0, 0.52]], "relaxed_in": "r²SCAN+rVV10", "starting_structure": "a calculated one from the Alexandria database"}, "ground_state": {"method": "r²SCAN+rVV10", "program": "dft", "energy_above_hull_meV_per_atom": 65, "magnetic_order": "none"}, "notes_on_the_results": {"notes": ["The remaining notes are on the crystal's structure and ground state.", "The crystal's relaxation moved far from the starting structure."]}, "run_times": {"this_property": ["r²SCAN+rVV10 single point with electric field gradients (13 atoms, 108 k-points): 47 s on 4 vCPUs (Intel Xeon)."]}}